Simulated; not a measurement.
{"formula": "NiPdB", "space_group": "P2_1/m", "property": "plasma frequency and Fermi velocity", "method": {"name": "r²SCAN", "program": "The DFT code and BoltzTraP2 26.3.1", "known_error": "In our tests on 28 metals, its plasma frequencies missed the measured ones by 13% in the median and were mostly too high, most of all in the magnets Fe and FeSn, at 1.7 and 2.6 times the measured."}, "notes": ["BoltzTraP2 interpolated the bands from 6368 irreducible k-points. The sums over the Fermi surface are at 300 K, without spin–orbit coupling. The plasma frequency is Drude's, unscreened. All electrons are taken to have one mean free path λ, which isn't calculated. Correlations that make electrons heavier are left out."], "values": {"plasma_frequency_eV": 5.02, "rms_fermi_velocity_1e5_m_per_s": 4.7, "resistivity_times_mean_free_path_1e-16_ohm_m2": 10.0, "lowest_plasma_frequency_eV": 4.34, "highest_plasma_frequency_eV": 5.39, "resistivity_times_mean_free_path_along_best_axis_1e-16_ohm_m2": 8.26, "resistivity_times_mean_free_path_along_worst_axis_1e-16_ohm_m2": 14.2}, "structure": {"cell": {"a": 4.006, "b": 2.998, "c": 5.326, "beta": 99.91}, "sites": [["Ni", "2e", 0.1752, 0.25, 0.154], ["Pd", "2e", 0.2769, 0.25, 0.6476], ["B", "2e", 0.6406, 0.25, 0.0356]], "relaxed_in": "r²SCAN", "starting_structure": "a calculated one from the Alexandria database"}, "ground_state": {"method": "r²SCAN", "program": "dft", "energy_above_hull_meV_per_atom": 83, "magnetic_order": "none"}, "notes_on_the_results": {"notes": ["The plasma frequency is 5.39 eV at 3° from [101], 5.26 along b and 4.34 at 13° from [10−1], with a root mean square of 5.02. On their own k-mesh, these sums have 0.46 states per eV and atom at the Fermi level.", "The resistivity times λ is 8.26 × 10⁻¹⁶ Ω m² at 6° from [101], 9.28 along b and 14.2 at 11° from [10−1], with a harmonic mean of 10.0."]}, "run_times": {"this_property": ["r²SCAN single point with band energies, 4 runs (6 atoms, 672 k-points, bands at 320 k-points): 25 to 31 s each on 4 vCPUs (Intel Xeon), summing to 1.9 min.", "r²SCAN single point with band energies, 7 runs (6 atoms, 672 k-points): from 9 s (bands at 1,144 k-points) to 35 s (bands at 1,592 k-points) on 16 vCPUs (Intel Xeon), summing to 1.8 min.", "BoltzTraP2, band interpolation and Boltzmann transport, 3 runs (6 atoms, 4 bands): from 4 s (320 irreducible k-points) to 25 s (2,288 irreducible k-points) on 4 vCPUs (AMD EPYC), summing to 35 s.", "BoltzTraP2, band interpolation and Boltzmann transport (6 atoms, 4 bands, 6,368 irreducible k-points): 84 s on 32 vCPUs (AMD EPYC).", "Together these used 83 vCPU-minutes."]}}